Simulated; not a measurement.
{"formula": "Rb3Fe(PO4)2", "space_group": "C2/m", "property": "magnetic ground state among collinear orders", "method": {"name": "r²SCAN+U (U = 2.5 eV on Fe)", "program": "dft", "known_error": "On oxides and halides with a U in our tests, it told rightly whether a magnet has a net moment or is an antiferromagnet in 158 of 184, missed measured ordered moments by 0.3 μB on average, and gave an order to 10 of 11 that really have none. Its competing phases and elements may have used any of our builds. Put on one zero, their energies agreed within 0.13 meV per atom in nine of ten, but about one magnetic run in fifty ended in another state."}, "notes": ["The moments are spins alone, and a site's is that within a sphere whose radius is about 0.4 of its atom's shortest bond.", "A label such as O1 counts that element's sites, in the structure's order.", "In our tests on oxides, the gap in r²SCAN with a U missed measured ones by 0.5 eV on average, and was about as often too wide as too narrow."], "caution": "Some of these results are doubtful; see the notes after them.", "values": {"magnetic_order": "antiferromagnetic", "kind_of_order_is_decided_in_this_method": true, "net_moment_μB_per_formula_unit": 0.0, "site_moments_μB": {"Fe": [4.1, -4.1], "O1": [0.07, -0.07], "O3": [0.06, -0.06]}, "list_of_orders": [{"order": "the ground state's order (spins opposed in half of the Fe–Fe pairs at 5.40 Å, all at 5.45 Å and none at 8.04 Å)", "energy_meV_per_magnetic_atom": -7.0}, {"order": "spins opposed in half of the Fe–Fe pairs at 5.40 Å, all at 5.45 Å and all at 8.04 Å", "energy_meV_per_magnetic_atom": -7.0}, {"order": "spins opposed in all of the Fe–Fe pairs at 5.40 Å, none at 5.45 Å and all at 8.04 Å", "energy_meV_per_magnetic_atom": -7.0}, {"order": "spins opposed in all of the Fe–Fe pairs at 5.40 Å, none at 5.45 Å and none at 8.04 Å", "energy_meV_per_magnetic_atom": -6.9}, {"order": "parallel spins", "energy_meV_per_magnetic_atom": 0}]}, "structure": {"cell": {"a": 9.325, "b": 5.446, "c": 8.044, "beta": 90.48}, "sites": [["Rb", "2a", 0, 0, 0], ["Rb", "4i", 0.3435, 0, 0.7641], ["Fe", "2c", 0, 0, 0.5], ["P", "4i", 0.3253, 0, 0.297], ["O", "4i", 0.1619, 0, 0.3342], ["O", "4i", 0.3425, 0, 0.1087], ["O", "8j", 0.1039, 0.2666, 0.6301]], "relaxed_in": "r²SCAN+U (U = 2.5 eV on Fe)", "starting_structure": "a calculated one, made by putting other elements into a structure from the Materials Project or the Crystallography Open Database and relaxing it with the learned potential PET-OMat"}, "ground_state": {"method": "r²SCAN+U", "program": "dft", "energy_above_hull_meV_per_atom": 0}, "notes_on_the_results": {"notes": ["By their coarse meshes of k-points, the list's energies can be several meV off.", "Spins are opposed in half of the Fe–Fe pairs at 5.40 Å and in all at 5.45 Å. The spins form alternating (110) layers, 4.7 Å apart.", "This is the lowest state found from seven collinear starts. The list's distances and energies, per Fe, are from rougher runs with fewer k-points, on the structure relaxed from parallel spins. With the full k-points, and relaxed only where that promised a gain, this state lies 7.0 meV per Fe below parallel spins. Relaxing this order promised next to no gain, so its structure is the one to which the parallel start relaxed. The list leaves out further states, from 0.0 up."]}}